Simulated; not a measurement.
{"step": "Al(N(CH3)2)3* + ZrCpCl3* → Al(N(CH3)2)3Cl* + ZrCpCl2*", "abbreviations": {"Cp": "cyclopentadienyl, C5H5"}, "face": "D0₂₃-ZrAl₃(110)", "about": "Part of a network of reactions for the thermal atomic layer deposition of ZrAl3 on itself. The slab was cut from the crystal at rev-vdW-DF2's lattice (a = 4.007, c = 17.296 Å), and is 8.6 Å thick, with its lowest 57% of atoms held and Al outermost. In rev-vdW-DF2 it had the lowest surface energy of 26 endings of 5 low-index faces that aren't polar, each in its smallest cell, at chemical potentials midway between those of the film's equilibria with its two neighbouring solids. In rev-vdW-DF2's tests of this slab with Cl, CO and an adatom, a finer k-mesh than the energies' moved an energy of adsorption by up to 0.03 eV (1.9%), a wider cell (where the site was the same) by 0.01 eV (0.7%), and more held layers by 0.05 eV (3.6%), where the percentages are of those energies' mean size. The film is taken to be this form of the crystal, though it may grow in another, or be amorphous.", "method": "Plane-wave PAW DFT in our DFT code. rev-vdW-DF2 made the structures and vibrations, from starts that learned potentials proposed, and r²SCAN+rVV10, optB88-vdW and RPBE are single points on those structures. optB88-vdW is close kin to rev-vdW-DF2, so their agreement shows little, and RPBE has no dispersion, so it binds large fragments too weakly. A star marks what is adsorbed. Each fragment is alone in its cell on a clean face, where a film that grows is crowded and rough. Energies are electronic, with no zero-point energy unless they say so. The slab is Al110Zr30, with its lowest 80 atoms held, in a cell of 2.45 nm² by 27.5 Å, with a dipole correction. Its k-mesh is 2×2 shifted for structures and 2×2 shifted for energies, which are extrapolated from a Gaussian smearing of 0.2 eV. Each energy had a search for lower electronic states. rev-vdW-DF2's also tested for a magnet, and the other methods have spin only where it found one. Wavenumbers are with the slab held still, so by the reduced mass the stretch of a bond to one of its atoms is too low, by up to about half where that atom is much the lighter. Reactants and products are each at their lowest found, and apart, from runs that aren't among those timed here. For a metal complex that any cycle doses, a whole silane, H2, O2, O3 and N2O, that is only among the forms in which it lands from the gas. Atoms count as bonded within 1.22 times the sum of their covalent radii plus 0.1 Å, and hollows of different stacking aren't told apart.", "search": "The learned potential PET-MAD began 18 scans and 40 guesses with the bonds half made, and refined the lowest, which it also tried at 24 other places. Another learned potential climbed from 32 copies of the lowest tops. DFT tried 3 of the lowest paths, and a lower one may exist. Moves between sites and conformers are taken to be faster than the step. One calculator jumped between all these structures, which is the likely cause of any warning on its trajectory's energy.", "known_errors": ["Against 15 barriers of small molecules on Ru, Rh, Ir and NiAl, derived from measurements (three are those of functionals that match molecular beams, one of them RPBE), the mean absolute error was 0.41 eV (46% of the mean size) in rev-vdW-DF2, 0.50 (55%) in r²SCAN+rVV10, 0.35 (39%) in optB88-vdW and 0.16 (18%) in RPBE. On average rev-vdW-DF2 put the 7 from the gas 0.56 eV (77%) too low, the 5 splittings on the surface 0.29 eV (31%) too low and the 3 recombinations 0.28 eV (22%) too high. In rev-vdW-DF2, 29 differences between them of over 0.2 eV (0.87 on average) were 58% off, and 86% had the right sign. So rev-vdW-DF2 missed our pass mark (0.2 eV and 25%, with differences under 50% off and 85% right in sign). RPBE met it. Trends between faces are barely tested. No measured case had a halogen, a precursor or a large ligand, or was on Mo or a silicide.", "In all 26 whole reactions that were checked against tabulated enthalpies (of metal halides, carbonyls and RuO₄), all four methods put the way from the gaseous precursor to the film too far uphill, by a mean 1.6 to 1.9 eV a molecule (47% to 57% of the mean size). Their spread doesn't show this error, and how it's shared among the steps is unknown.", "A random 162 steps were searched again on PET-MAD alone, about three times as hard and from another seed. In rev-vdW-DF2 its top was over 0.1 eV lower (about 14% of a typical barrier) in 24, and that much higher in 11. Only 10 of the lower ones were converged saddles that lead to the products, and those were at most 0.5 eV lower.", "As a test of the program alone, VASP made r²SCAN+rVV10 single points on the same structures for 1099 steps of smaller fragments without spin. Its barriers differed from our DFT code's by a mean 0.004 eV (0.6% of their mean size), and by at most 0.03."], "outcome": "The top is a saddle that was converged on DFT's forces, with a negative curvature along its mode. DFT relaxations from its two sides gave the structures before and after it. Those could stop at 0.05 eV/Å, so either may be a shelf and no true minimum.", "top_above_the_reactants_eV": {"rev-vdW-DF2": 1.15, "r²SCAN+rVV10": 1.21, "optB88-vdW": 1.1, "RPBE": 1.34, "range": "0.24 eV, 20% of their mean size (0.11 eV without RPBE)"}, "reaction_energy_eV": {"rev-vdW-DF2": -0.11, "r²SCAN+rVV10": -0.13, "optB88-vdW": -0.15, "RPBE": -0.04, "range": "0.11 eV, 102% of their mean size (0.04 eV without RPBE)", "signs": "agree"}, "rates": {"about": "By transition-state theory, at kT/h over the highest in free energy of the top and the two sides, with no tunnelling, diffusion or count of equivalent paths. Where two fragments meet, a constant is per site, and is to be multiplied by both coverages. The adsorbate's atoms vibrate harmonically on a rigid slab, with imaginary modes and those under 50 cm⁻¹ raised to that, which understates the entropy of what is loosely bound.", "°C": [200, 300, 400], "forward": {"rev-vdW-DF2_zero_point_change_to_the_top_eV": 0.01, "rev-vdW-DF2_prefactor_over_the_top_at_300_°C_per_s": "2.4e+12", "log10_rate_constant_per_s": {"rev-vdW-DF2": [0.0, 2.1, 3.7], "r²SCAN+rVV10": [-0.6, 1.6, 3.2], "optB88-vdW": [0.5, 2.6, 4.1], "RPBE": [-2.1, 0.5, 2.2], "range": [2.6, 2.1, 1.9], "range_without_RPBE": [1.1, 1.0, 0.9]}}, "backward": {"rev-vdW-DF2_zero_point_change_to_the_top_eV": -0.05, "rev-vdW-DF2_prefactor_over_the_top_at_300_°C_per_s": "1.7e+13", "log10_rate_constant_per_s": {"rev-vdW-DF2": [0.3, 2.6, 4.2], "r²SCAN+rVV10": [-0.6, 1.9, 3.6], "optB88-vdW": [0.4, 2.7, 4.3], "RPBE": [-1.1, 1.5, 3.3], "range": [1.5, 1.2, 1.0], "range_without_RPBE": [1.0, 0.8, 0.7]}}}, "in_rev-vdW-DF2": {"apart": {"Al(N(CH3)2)3*": "Al to 2 Al and 1 Zr; N to 1 Al (×2)", "ZrCpCl3*": "Zr to 4 Al and 1 Zr; Cl to 1 Al (×3)", "Al(N(CH3)2)3Cl*": "Al to 1 Al; N to 1 Al (×3)", "ZrCpCl2*": "Zr to 5 Al; Cl to 1 Al (×2)"}, "along_the_path": {"before": {"eV_against_the_top_on_the_structures_mesh": -0.5, "parting_Zr29–Cl40_Å": 2.62, "forming_Al1–Cl40_Å": 3.55, "bonded": "Al to 2 Al and 1 Zr; N to 1 Al (×2); Zr to 5 Al; Cl to 1 Al (×3)"}, "top": {"eV_against_the_top_on_the_structures_mesh": 0.0, "parting_Zr29–Cl40_Å": 3.35, "forming_Al1–Cl40_Å": 2.73, "bonded": "Al to 2 Al; N to 1 Al (×2); Zr to 5 Al; Cl to 1 Al (×3)"}, "after": {"eV_against_the_top_on_the_structures_mesh": -1.0, "parting_Zr29–Cl40_Å": 4.83, "forming_Al1–Cl40_Å": 2.18, "bonded": "N to 1 Al (×2); Zr to 5 Al; Cl to 1 Al (×2)"}}, "at_the_top": {"bonds_to_the_slab_Å": {"Al1–Al(s)": [3.01, 3.04], "N6–Al(s)": [2.07], "N15–Al(s)": [2.0], "Zr29–Al(s)": [3.03, 3.04, 3.14, 3.27, 3.31], "Cl40–Al(s)": [2.29], "Cl41–Al(s)": [2.37], "Cl42–Al(s)": [2.34]}, "own_bonds_Å": {"Al1–N6": 1.95, "C2–N6": 1.49, "N6–C7": 1.49, "Al1–N15": 1.97, "C11–N15": 1.48, "N15–C16": 1.49, "Al1–N24": 1.84, "C20–N24": 1.45, "N24–C25": 1.45, "Zr29–C30": 2.49, "Zr29–C32": 2.52, "C30–C32": 1.42, "Zr29–C34": 2.57, "C32–C34": 1.42, "Zr29–C36": 2.56, "C34–C36": 1.41, "Zr29–C38": 2.49, "C30–C38": 1.42, "C36–C38": 1.43, "Al1–Cl40": 2.73, "Zr29–Cl41": 2.61, "Zr29–Cl42": 2.62}, "bader_charge_e": -1.74, "bader_charges_e": {"Al1": 2.14, "C2": 0.28, "N6": -1.51, "C7": 0.28, "C11": 0.27, "N15": -1.51, "C16": 0.28, "C20": 0.35, "N24": -1.35, "C25": 0.36, "Zr29": 1.61, "C30": -0.14, "C32": -0.14, "C34": -0.12, "C36": -0.17, "C38": -0.17, "Cl40": -0.86, "Cl41": -0.79, "Cl42": -0.8}, "work_function_eV": {"clean": 4.21, "with_it": 3.8}, "largest_move_of_a_slab_atom_Å": 0.24, "wavenumbers_cm-1": "112i 40 46 52 58 63 73 74 88 90 102 113 120 133 142 148 152 154 169 174 183 199 203 205 209 221 225 229 237 245 248 261 270 271 284 292 293 305 329 356 366 386 403 446 491 530 546 589 593 599 778 791 798 828 829 873 875 877 893 962 999 1003 1007 1007 1048 1052 1058 1060 1066 1074 1076 1084 1116 1123 1128 1132 1144 1193 1195 1239 1244 1355 1365 1369 1380 1391 1397 1403 1407 1411 1416 1418 1420 1423 1428 1429 1433 1437 1447 1449 1453 1459 1464 2810 2842 2843 2861 2871 2882 2900 2907 2937 2957 2959 2961 2978 2989 3000 3029 3043 3050 3121 3137 3143 3153 3163", "structure_Å": "Al1 0.00 0.00 2.23; C2 -0.04 2.93 2.52; H3 0.08 2.86 3.61; H4 0.95 3.04 2.05; H5 -0.59 3.86 2.29; N6 -0.77 1.77 1.96; C7 -2.18 1.88 2.43; H8 -2.82 1.12 1.97; H9 -2.57 2.88 2.16; H10 -2.24 1.79 3.53; C11 2.49 -1.28 2.28; H12 3.55 -1.36 1.99; H13 1.94 -2.12 1.82; H14 2.44 -1.36 3.38; N15 1.93 0.03 1.85; C16 2.73 1.06 2.56; H17 2.50 1.04 3.64; H18 2.54 2.06 2.15; H19 3.80 0.86 2.42; C20 0.03 -1.97 4.33; H21 -0.97 -2.36 4.62; H22 0.71 -2.15 5.19; H23 0.38 -2.60 3.49; N24 0.00 -0.57 3.98; C25 -0.61 0.19 5.05; H26 -0.55 1.27 4.87; H27 -1.68 -0.07 5.22; H28 -0.09 0.00 6.01; Zr29 -5.03 -3.33 1.72; C30 -3.88 -3.59 3.91; H31 -3.45 -2.68 4.34; C32 -5.20 -4.06 4.12; H33 -5.96 -3.57 4.73; C34 -5.35 -5.26 3.38; H35 -6.25 -5.86 3.32; C36 -4.14 -5.52 2.70; H37 -3.92 -6.41 2.12; C38 -3.23 -4.47 3.01; H39 -2.21 -4.39 2.64; Cl40 -2.34 -1.41 2.27; Cl41 -5.60 -0.88 2.43; Cl42 -7.61 -3.67 2.06; Al(s) -0.67 1.77 -0.11; Al(s) 1.89 0.23 -0.14; Al(s) -5.14 -2.93 -1.28; Al(s) -2.76 -1.92 0.07; Al(s) -5.31 -0.45 0.11; Al(s) -7.53 -4.14 -0.23; Al(s) -5.09 -5.59 -0.30"}}, "notes": ["Whatever has over nine atoms other than H is in a wider cell than the rest. Each energy is taken against its own cell's clean slab."], "run_times": ["a search for a fragment's poses with the learned potential PET-MAD (168 atoms): 2,512 s on 16 vCPUs (AMD EPYC).", "a search for a step's saddles with the learned potential PET-MAD (182 atoms): 5,430 s on 16 vCPUs (Intel Xeon).", "rev-vdW-DF2 search for a saddle and its ends in our DFT code, with the learned potential PET-MAD choosing the steps, 2 runs (182 atoms): 1,511 to 3,937 s each on 16 vCPUs (AMD EPYC, Intel Xeon).", "rev-vdW-DF2 relaxation of a slab in our DFT code (140 atoms): 65 s on 16 vCPUs (AMD EPYC).", "rev-vdW-DF2 single point on a slab in our DFT code, with a search for lower electronic states, 3 runs (140 to 182 atoms): 54 to 395 s each on 16 vCPUs (AMD EPYC).", "r²SCAN+rVV10 single point on a slab in our DFT code, with a search for lower electronic states, 2 runs (140 to 182 atoms): 318 to 536 s each on 16 vCPUs (Intel Xeon).", "optB88-vdW single point on a slab in our DFT code, with a search for lower electronic states, 2 runs (140 to 182 atoms): 87 to 276 s each on 16 vCPUs (Intel Xeon).", "RPBE single point on a slab in our DFT code, with a search for lower electronic states, 2 runs (140 to 182 atoms): 33 to 46 s each on 16 vCPUs (AMD EPYC).", "searches for saddles and their ends with a learned potential, and not DFT (182 atoms): 19 s on one shared H100.", "rev-vdW-DF2 force constants of an adsorbate by finite differences in our DFT code, 7 runs (182 atoms): 1,268 to 2,874 s each on 16 vCPUs (AMD EPYC, Intel Xeon)."]}